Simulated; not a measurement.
{"formula": "Sr3Cr2O8", "space_group": "P1", "property": "orbital make-up of the electronic states", "method": {"name": "r²SCAN+U (U = 1 eV on Cr), with Löwdin's projections of the states", "program": "our DFT code", "known_error": "In our tests on eleven compounds of Cr to Ni, VASP's U, which acts on other orbitals than our DFT code's, gave the d states 1 to 9 points more of the valence edge, in one made the lowest empty state another band's, and moved the d states' centre up by up to 0.4 eV and the anion's p down by up to 0.6 in the five where those were compared, while another choice of orbitals often changes a share by 10 to 60% of itself."}, "notes": ["Our DFT code projects the states on free atoms' orbitals, made orthogonal by Löwdin's method, and our own script averages over energy, so counts and shares are approximate.", "A shell's centre is the mean energy of the middle 80% of its filled states, over all its element's atoms, and its marks are the means around their 10% and 90% points. Its count includes its share of the bonds, so a formally empty shell has one too.", "What a shell has below the lowest energy that is counted, as in the 2s bands of N, O and F, is left out, so its count can be short.", "Energies are from the valence-band top, and states are counted down to −12 eV. A shell may have gaps between its marks, so its centre is a mean and needn't be a level. Weight in a distant band can pull a mark far out, and the centre too.", "The U lowers the filled states of the shell that it acts on and raises the empty ones, so these figures depend on its size.", "The shares of the highest filled and the lowest empty state are means over any states that are degenerate with them. Those within 0.3 eV can differ, since a flatter band nearby can outweigh that state.", "The rest of the states lies in shells that aren't named, such as most elements' outer s, or in no orbital, as between the atoms. Most metals' empty p shells aren't projected on, so their neighbours' counts and shares take in part of that weight.", "The empty d shell of Sr is projected on for the shares, and not for the counts.", "The d shell of Sr is wide enough to take in part of the neighbours' states, so its weight in the filled states can be too high.", "The remaining notes are on the crystal's structure and ground state.", "r²SCAN+U can choose the wrong magnetic order, or give one to a crystal that really has none."], "caution": "The crystal's structure or ground state is in some doubt; see the notes after the results.", "values": {"filled_shells": {"Cr 3d": {"electrons_per_atom": 3.9, "centre_eV": -5.12, "lower_mark_eV": -6.0, "upper_mark_eV": -1.5}, "O 2p": {"electrons_per_atom": 5.0, "centre_eV": -4.12, "lower_mark_eV": -5.7, "upper_mark_eV": -2.6}}, "shares_within_0.3_eV_of_the_valence_band_top_percent": {"Cr 3d": 48, "O 2p": 44, "Sr 4d": 3, "the rest": 4}, "shares_within_0.3_eV_of_the_conduction_band_bottom_percent": {"Cr 3d": 56, "O 2p": 36, "Sr 4d": 3, "the rest": 4}, "shares_of_the_highest_filled_state_percent": {"O 2p": 48, "Cr 3d": 46, "Sr 4d": 2, "the rest": 4}, "shares_of_the_lowest_empty_state_percent": {"Cr 3d": 57, "O 2p": 33, "Sr 4d": 4, "the rest": 6}, "other_spins_edge_below_the_valence_band_top_eV": 2.31, "other_spins_edge_above_the_conduction_band_bottom_eV": 0.89, "top_and_bottom_have_opposite_spins": false}, "structure": {"cell": {"a": 5.562, "b": 5.563, "c": 7.449, "alpha": 67.98, "beta": 68.14, "gamma": 59.99}, "sites": [["Sr", "1a", 0, 0, 0], ["Sr", "1a", 0.168, 0.2017, 0.3907], ["Sr", "1a", 0.7625, 0.7949, 0.6095], ["Cr", "1a", 0.3717, 0.4036, 0.7832], ["Cr", "1a", 0.5597, 0.5928, 0.217], ["O", "1a", 0.2244, 0.7652, 0.6968], ["O", "1a", 0.2008, 0.715, 0.3129], ["O", "1a", 0.2476, 0.3165, 0.0303], ["O", "1a", 0.2572, 0.2562, 0.6866], ["O", "1a", 0.5976, 0.6768, 0.9698], ["O", "1a", 0.693, 0.7402, 0.2971], ["O", "1a", 0.7315, 0.2824, 0.7018], ["O", "1a", 0.712, 0.2322, 0.3054]], "relaxed_in": "r²SCAN+U (U = 1 eV on Cr)", "starting_structure": "a calculated one from the Alexandria database"}, "ground_state": {"method": "r²SCAN+U", "program": "our DFT code", "energy_above_hull_meV_per_atom": 0, "magnetic_order": "ferromagnetic"}, "notes_on_the_results": {"notes": ["The remaining notes are on the crystal's structure and ground state.", "The electrons with a U may settle in several states, and this is the lowest that a search found in this cell.", "In our tests on oxides of tetravalent or pentavalent Cr, so narrow a gap in r²SCAN with a U was typically a quarter of HSE06's. So it may be several times too narrow, though the only one that we could set against measurement was too wide."]}, "run_times": {"this_property": ["Our DFT code, r²SCAN+U single point with density of states, 2 runs (13 atoms, 210 k-points, 1,404-point k-mesh for the density of states, spin-polarised): 3.5 to 3.7 min each on 16 vCPUs (AMD EPYC).", "Of these, the runs added for the analysis of the shells (methods run: r²SCAN+U) used 60 vCPU-minutes.", "Of these, the runs added for the analysis of the band edges (methods run: r²SCAN+U) used 56 vCPU-minutes.", "A calculation may also rest on runs that weren't added for it."]}}